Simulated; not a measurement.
{"formula": "Pb3ZrTi2O9", "space_group": "Pmm2", "property": "point defect", "of": {"defect": "Mn on Zr's site"}, "method": {"name": "HSE06 supercell at one k-point, with the atoms held where r²SCAN left them after a search in PBEsol, and corrected for its size", "program": "VASP 6.6.1, with our DFT code for the band gap and the permittivities, and pydefect 0.10.1 for the correction", "known_error": "Twelve levels of V to Ni in five semiconductors, none an oxide or halide, lay 0.2 eV too near the valence band on average and up to 0.75."}, "notes": ["Charges from +3 to −3 were calculated, in a supercell of 90 atoms whose images lie 9.6 Å apart. There, at one mean-value k-point, away from Γ, VASP relaxed 40 defect structures with PBEsol, and then, with r²SCAN, the best at each charge that the defect held. A relaxation stops, often at its first step in the second functional, once it is predicted to gain under 4 meV more in the first or 8 meV in the second, and that gain is counted. One that runs out of steps may have up to 50 meV left. The size correction (after Kumagai and Oba) uses a static permittivity of 18 to 131 by axis.", "Only the nearest neighbours are listed, so longer bonds may be left out.", "In such a compound of Pb and Ti, HSE06's gap may be too wide as well as too narrow, and the levels' depths err with it.", "The remaining notes are on the crystal's structure and ground state.", "The gap in r²SCAN is typically 20 to 30% too narrow, by our tests."], "caution": "Some of these results are doubtful; see the notes after them.", "values": {"host_band_gap_eV": 3.39, "stable_charges": [0, -1, -2], "further_charges_may_be_stable": true, "transition_levels": [{"charges": "0/-1", "above_valence_band_eV": 1.11, "below_conduction_band_eV": 2.28}, {"charges": "-1/-2", "above_valence_band_eV": 1.89, "below_conduction_band_eV": 1.5}]}, "structure": {"cell": {"a": 3.965, "b": 11.792, "c": 4.367}, "sites": [["Pb", "1a", 0, 0, 0], ["Pb", "2g", 0, 0.3251, 0.0011], ["Zr", "1d", 0.5, 0.5, 0.5586], ["Ti", "2h", 0.5, 0.1622, 0.5511], ["O", "1b", 0, 0.5, 0.6613], ["O", "1c", 0.5, 0, 0.6529], ["O", "1d", 0.5, 0.5, 0.1114], ["O", "2g", 0, 0.1625, 0.6438], ["O", "2h", 0.5, 0.163, 0.1517], ["O", "2h", 0.5, 0.3231, 0.6486]], "relaxed_in": "r²SCAN", "starting_structure": "a calculated one from the Materials Project"}, "ground_state": {"method": "r²SCAN", "program": "our DFT code", "energy_above_hull_meV_per_atom": 23, "magnetic_order": "none"}, "notes_on_the_results": {"notes": ["VASP then ran HSE06 on eight of the defect's structures and on the perfect cell, with the atoms held. Those are the states that were stable in r²SCAN or might become so, with any other spin that lay lowest in PBEsol but that neither of the two could hold, and the hybrid hasn't tested any other charge. The valence-band top is the perfect cell's highest level, moved by r²SCAN's step from its k-point to the true top, and the gap of 3.4 eV is HSE06's by our DFT code. These values leave out spin–orbit coupling, which narrows the ground state's gap by 0.02 eV.", "As the Fermi level rises through the gap, the defect's charge goes from 0 to −1, then −2. (0/−1) lies 1.11 eV above the valence-band top and 2.28 eV below the conduction-band bottom. (−1/−2) lies 1.89 eV above the valence-band top and 1.50 eV below the conduction-band bottom. No positive state was found to be stable in the gap (though the crossing (+1/0) lies only 0.10 eV inside the valence band).", "Counting from the valence-band top, the study from r²SCAN's energies, in the same gap, has (+1/0) at 0.26 eV; (0/−1) at 1.68 eV; (−1/−2) at 2.27 eV.", "At a charge of 0, with three unpaired electrons and 96% of the atoms' spin on one Mn, it has 5 O at 1.77 to 1.98 Å, where Zr had 5 O at 1.95 to 2.12 Å. At a charge of −1, with four unpaired electrons and 96% of the atoms' spin on one Mn, it has 5 O at 1.88 to 2.18 Å, where Zr had 5 O at 1.95 to 2.12 Å. At a charge of −2, with five unpaired electrons and 95% of the atoms' spin on one Mn, it has 5 O at 2.00 to 2.22 Å, where Zr had 5 O at 1.95 to 2.12 Å.", "In HSE06 some of the charge is in a band at a charge of +2 and −3, so those are left out.", "At a charge of +3 the run of a structure that isn't among the stable ones in r²SCAN didn't finish soundly, and is left out.", "At a charge of +1, HSE06 leaves a force of 1.9 eV/Å, net of any in the perfect cell, on an atom of a localised state that misses being stable by 0.10 eV, so that state might gain up to some tenths of an eV by relaxing.", "Where Mn has a partly filled d or f shell, its levels are less sure, since its structures and spins come from semilocal functionals, and a hybrid too can misplace such a shell. At a charge of +3 a state with two unpaired electrons lay lowest in PBEsol, but had some of its charge in a band. So the one that was kept, with no unpaired electrons, may be an excited state, and that charge more stable than it seems.", "These further numbers aren't settled. A state at a charge of −3 isn't counted, since some of the charge is in a band. If it is counted, then by HSE06's own states, at +3, +2, +1, 0, −1, −2 and −3, (−2/−3) lies 0.14 eV below the conduction-band bottom. The energy of so spread an electron depends on the cell. At its one k-point, the perfect crystal's lowest empty level lies 0.08 eV above the conduction-band bottom, and the electron gains up to 0.11 eV by exchange with itself.", "Another form of this crystal is 2 meV per atom lower, so this one may be unstable to a distortion that this supercell can't hold."]}, "run_times": {"this_property": ["Our DFT code, r²SCAN single point (15 atoms, 50 k-points): 11 s on 4 vCPUs (AMD EPYC).", "Our DFT code, HSE06 single point with band energies (15 atoms, 50 k-points, bands at 5 k-points): 1.9 min on 16 vCPUs (AMD EPYC).", "Our DFT code, r²SCAN single point with band energies (15 atoms, 96 k-points, bands at 4 k-points): 15 s on 4 vCPUs (AMD EPYC).", "Our DFT code, r²SCAN DFPT Γ-point phonons, permittivity and Born charges with their ground state (15 atoms, 72 k-points, further k-points of its own for the field's response): 53 s on 16 vCPUs (AMD EPYC).", "Our DFT code, r²SCAN DFPT Γ-point phonons with their ground state (15 atoms, 288 k-points): 2.2 min on 16 vCPUs (AMD EPYC).", "pydefect, finite-size charge corrections, 49 runs: 2 to 4 s each on 4 vCPUs, summing to 2.6 min.", "Its runs, timed or not, include those on the perfect crystal, and the semilocal search for the defect's structures."]}}